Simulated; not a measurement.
{"formula": "LaAc(BO3)2", "space_group": "C2/c", "property": "Bader charges", "method": {"name": "r²SCAN, with Bader's analysis of the density", "program": "our DFT code", "known_error": "In our tests on over 100 crystals, our DFT code's and VASP's mean charges of an element differed by 0.01 e in the median, and by about 0.3 e at most, in perchlorates, where our DFT code's match a calculation with all the electrons."}, "notes": ["A Bader charge is not an oxidation state: in a salt it's usually smaller, and in an alloy it also counts how the atoms share the space.", "Our own script averages the atoms' charges, and gives any maximum of the density on a bond between two like atoms of a non-metal or metalloid to those atoms.", "The values leave out spin–orbit coupling.", "The remaining notes are on the crystal's structure and ground state.", "The gap in r²SCAN is typically 20 to 30% too narrow, by our tests."], "structure": {"cell": {"a": 8.592, "b": 9.926, "c": 6.813, "beta": 110.66}, "sites": [["La", "4e", 0, 0.0992, 0.25], ["Ac", "4e", 0, 0.6516, 0.25], ["B", "8f", 0.2431, 0.3862, 0.2138], ["O", "8f", 0.1026, 0.1189, 0.6294], ["O", "8f", 0.1572, 0.269, 0.1445], ["O", "8f", 0.1879, 0.4941, 0.6114]], "relaxed_in": "r²SCAN", "starting_structure": "a calculated one from the Alexandria database"}, "values": {"mean_charges_e": {"La": 2.26, "Ac": 2.39, "B": 2.4, "O": -1.57}, "mean_basin_volumes_Å3": {"La": 18.1, "Ac": 21.6, "B": 1.6, "O": 15.5}}, "ground_state": {"method": "r²SCAN", "program": "our DFT code", "energy_above_hull_meV_per_atom": 31, "magnetic_order": "none"}, "run_times": {"this_property": ["Our DFT code, r²SCAN single point with Bader charges (20 atoms, 160 k-points): 15 s on 16 vCPUs (AMD EPYC)."]}}